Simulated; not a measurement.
{"guest": "Nb", "face": "CoSi₂(111)", "about": "Nb in place of Co, from the face inwards. That bears on whether it gathers at the face of a growing film of CoSi2, or is buried in it. The face was cut from the crystal with a = 5.35 Å, with Si outermost. ", "method": "Plane-wave PAW DFT in VASP 6.6.1, with its usual datasets at 450 eV. rev-vdW-DF2 made the structures, from the proposals of the learned potential PET-MAD. RPBE, BEEF-vdW and r²SCAN+rVV10 are single points on those, with all lengths scaled to each one's own lattice. The face is an ideal one, in a small cell with no other defect, and energies are electronic unless they say otherwise. The slab is Co16Si32, 10.7 Å thick with its lowest 12 atoms held, in a cell of 0.50 nm² by 24.3 Å. Its k-mesh is 3×3 for structures and 5×5 for energies, which are extrapolated from a Gaussian smearing of 0.2 eV, and have a dipole correction. The slab's runs have no spin, and each state was tested for a magnet from one start in rev-vdW-DF2. Against rev-vdW-DF2's, lengths are +0.7% in RPBE, +0.2% in BEEF-vdW, -0.7% in r²SCAN+rVV10. The guest is counted from solid Nb, and the atom that it replaces from ferromagnetic solid Co, which needn't be in equilibrium with this compound.", "search": "One Co atom was replaced in each of 2 of its planes. At each site, PET-MAD relaxed 32 starts up to 1.5 Å off the site, and DFT the lowest one or two that stayed within 2.4 Å of it and left the other atoms on theirs. Any structure in which whole planes of the film had slid was set aside, even if lower, since these values are for the unfaulted film. The guest may be lower between the atoms, on top of the face, or where a neighbour has filled the site, none of which is sought here, and nor is any barrier.", "known_errors": ["Our check against measurements, mostly quoted ones, had only lone atoms in pure metals, with no halogen and only two on a lattice site. It added the interstitials' zero-point energies. For the deepest H's energy against the enthalpy of solution in the bulk, in 14 cases (H), rev-vdW-DF2 was off by a mean 0.11 eV (24% of their mean size), and by 21% in the changes between them, which met our mark. The first figure is 42% in RPBE, 52% in BEEF-vdW and 23% in r²SCAN+rVV10. For the face's state against the deepest, beside the enthalpy of segregation, in 15 cases (C, S, Si and H), rev-vdW-DF2 was off by a mean 0.29 eV (23% of their mean size), and by 56% in the changes between them, which missed our mark. The first figure is 25% in RPBE, 25% in BEEF-vdW and 30% in r²SCAN+rVV10. Those on a lattice site were off by 0.70 eV (50%) and 0.75 eV (79%), against measurements that we had marked beforehand as weak.", "In random samples, the differences between a case's states and tops moved by a mean 0.01 eV (1% of their mean size) and at most 0.10 eV, in 174 cases, with two more k-points each way in rev-vdW-DF2. Lone atoms' formation energies then moved by a mean 0.01 eV (1% of their mean size) and at most 0.14 eV, in 171 cases. The Bader charges' grid wasn't tested.", "Our DFT code, a second code with its own datasets, differed on the energies between states and tops by a mean 0.02 eV (1% of their mean size) and at most 0.14 eV, in 122 cases, and in r²SCAN+rVV10 by a mean 0.02 eV (1% of their mean size) and at most 0.15 eV, in 122 cases. It didn't repeat the formation energies.", "On lattice sites, a larger slab moved those differences in rev-vdW-DF2 by a mean 0.11 eV (13% of their mean size) and at most 0.53 eV, in 18 cases, and the formation energies by a mean 0.09 eV (5% of their mean size) and at most 0.59 eV, in 20 cases.", "Between the atoms, a larger slab moved those differences in rev-vdW-DF2 by a mean 0.08 eV (4% of their mean size) and at most 0.37 eV, in 9 cases, and the formation energies by a mean 0.05 eV (4% of their mean size) and at most 0.20 eV, in 9 cases.", "With three times the starts, on the same potential, 1 of 119 states and 1 of 15 tops were new or over 0.05 eV lower."], "sites": [{"site_under_the_outermost_atoms_Å": 0.7, "the_guest_lies": "in the site", "formation_energy_eV": {"rev-vdW-DF2": 1.34, "RPBE": 1.23, "BEEF-vdW": 1.19, "r²SCAN+rVV10": 1.24, "range": "0.15 eV, 12% of their mean size", "signs": "agree"}, "energy_over_that_at_3.8_Å_eV": {"rev-vdW-DF2": -0.75, "RPBE": -0.62, "BEEF-vdW": -0.71, "r²SCAN+rVV10": -0.63, "range": "0.13 eV, 19% of their mean size", "signs": "agree"}, "in_rev-vdW-DF2": {"move_off_the_site_Å": 0.44, "height_over_the_clean_face's_outermost_atoms_Å": -0.24, "nearest_neighbours_Å": {"Si": [2.59, 2.59, 2.59, 2.61, 2.61, 2.61, 2.67]}, "bader_charge_e": 0.82, "largest_move_of_a_film_atom_Å": 0.59, "it_and_its_neighbours_Å": "Nb 0.00 0.00 -0.24; Si 1.97 -1.62 0.25; Si 0.42 2.51 0.25; Si -2.38 -0.90 0.25; Si -2.14 0.84 -1.48; Si 0.35 -2.27 -1.48; Si 1.79 1.43 -1.48; Si 0.00 0.00 -2.91"}}, {"site_under_the_outermost_atoms_Å": 3.8, "the_guest_lies": "beside or over the vacancy, rather than in it", "formation_energy_eV": {"rev-vdW-DF2": 2.09, "RPBE": 1.85, "BEEF-vdW": 1.9, "r²SCAN+rVV10": 1.87, "range": "0.24 eV, 12% of their mean size", "signs": "agree"}, "in_rev-vdW-DF2": {"move_off_the_site_Å": 0.87, "height_over_the_clean_face's_outermost_atoms_Å": -2.91, "nearest_neighbours_Å": {"Si": [2.47, 2.47, 2.47, 2.6, 2.74, 2.74, 2.74, 3.01]}, "bader_charge_e": 0.73, "largest_move_of_a_film_atom_Å": 1.15, "it_and_its_neighbours_Å": "Nb 0.00 0.00 -2.91; Si 2.24 -1.03 -2.93; Si -0.23 2.46 -2.93; Si -2.02 -1.43 -2.93; Si 0.00 0.00 -0.31; Si 2.01 0.93 -4.53; Si -1.80 1.27 -4.53; Si -0.20 -2.20 -4.53; Si 0.00 0.00 -5.92"}}], "run_times": ["rev-vdW-DF2 single points on a crystal at several volumes in VASP, 3 runs (1 to 3 atoms): 382 to 432 s each on 16 vCPUs (AMD EPYC).", "RPBE single points on a crystal at several volumes in VASP, 3 runs (1 to 3 atoms): 25 to 76 s each on 16 vCPUs (AMD EPYC, Intel Xeon).", "BEEF-vdW single points on a crystal at several volumes in VASP, 3 runs (1 to 3 atoms): 380 to 445 s each on 16 vCPUs (AMD EPYC).", "r²SCAN+rVV10 single points on a crystal at several volumes in VASP, 3 runs (1 to 3 atoms): 96 to 214 s each on 16 vCPUs (AMD EPYC).", "a search with the learned potential PET-MAD, 3 runs (48 atoms): 49 to 87 s each on 16 vCPUs (AMD EPYC).", "rev-vdW-DF2 relaxation of a slab in VASP, with the learned potential PET-MAD choosing the steps, 6 runs (48 atoms): 300 to 447 s each on 16 vCPUs (AMD EPYC, Intel Xeon).", "rev-vdW-DF2 single point on a slab in VASP, with Bader's charges by critic2, 3 runs (48 atoms): 361 to 617 s each on 16 vCPUs (AMD EPYC, Intel Xeon).", "RPBE, BEEF-vdW and r²SCAN+rVV10 single points on a slab in VASP, 3 runs (48 atoms): 1,640 to 3,115 s each on 16 vCPUs (AMD EPYC).", "rev-vdW-DF2 test for spin in VASP, 3 runs (48 atoms): 508 to 709 s each on 16 vCPUs (AMD EPYC, Intel Xeon)."]}